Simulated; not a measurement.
{"formula": "Ti5Rh6Al", "space_group": "Immm", "property": "electric field gradients and quadrupole couplings", "method": {"name": "r²SCAN", "program": "dft", "known_error": "In our tests on 74 crystals, none a known magnet or with a U, 83 quadrupole couplings lay typically 10% from the measured ones, but small ones can be far off, and in four salts with nearly degenerate d orbitals Fe's Mössbauer splittings were mostly 1.6 to 3 times too large."}, "notes": ["The gradients are for atoms at rest. Vzz is the tensor's principal value of largest size. A coupling is the size of eQVzz/h, for the isotope's tabulated quadrupole moment Q (Stone, IAEA, INDC(NDS)-0833, 2021). A site's number counts its element's sites in the structure's order.", "The gradients are those of the magnetic state, whose order, uneven filling of the orbitals or slight distortion can give a site a gradient or an asymmetry that the structure's symmetry forbids. Where it makes a site's atoms differ, the largest is given. An NQR line leaves out the hyperfine field of that order, which would split it.", "The remaining notes are on the crystal's structure and ground state.", "r²SCAN can give a metal moments that are too large, or that the real one lacks, and can choose the wrong order."], "caution": "Some of these results are doubtful; see the notes after them.", "structure": {"cell": {"a": 4.168, "b": 6.744, "c": 12.367}, "sites": [["Ti", "2a", 0, 0, 0], ["Ti", "4i", 0, 0, 0.3269], ["Ti", "4j", 0.5, 0, 0.1521], ["Rh", "4h", 0, 0.2256, 0.5], ["Rh", "8l", 0, 0.2648, 0.1679], ["Al", "2d", 0.5, 0, 0.5]], "relaxed_in": "r²SCAN", "starting_structure": "a calculated one from the Alexandria database"}, "values": {"sites": {"Ti1": {"Vzz_1e21_V_per_m2": 0.85, "asymmetry": 0.87, "isotope": "49Ti", "quadrupole_coupling_size_MHz": 5.1, "highest_NQR_line_MHz": 1.01}, "Ti2": {"Vzz_1e21_V_per_m2": -1.43, "asymmetry": 0.12, "isotope": "49Ti", "quadrupole_coupling_size_MHz": 8.54, "highest_NQR_line_MHz": 1.83}, "Ti3": {"Vzz_1e21_V_per_m2": 1.46, "asymmetry": 0.72, "isotope": "49Ti", "quadrupole_coupling_size_MHz": 8.7, "highest_NQR_line_MHz": 1.76}, "Rh1": {"Vzz_1e21_V_per_m2": 1.98, "asymmetry": 0.21}, "Rh2": {"Vzz_1e21_V_per_m2": 3.4, "asymmetry": 0.25}, "Al": {"Vzz_1e21_V_per_m2": -0.51, "asymmetry": 0.36, "Vzz_axis": "along a", "isotope": "27Al", "quadrupole_coupling_size_MHz": 1.81, "highest_NQR_line_MHz": 0.529}}}, "ground_state": {"method": "r²SCAN", "program": "dft", "energy_above_hull_meV_per_atom": 14, "magnetic_order": "antiferromagnetic", "kind_of_order_is_decided_in_this_method": false}, "notes_on_the_results": {"notes": ["By Löwdin's projections, Al's p orbital along the axis of Vzz holds 0.85 electrons, and the two across it 0.85 each on average. These counts move charge from anions to cations, so they compare only between sites with like neighbours, and to about 0.03 electron. In our tests an imbalance of under 0.2 electron followed the gradient poorly.", "At Ti1, Ti2, Ti3, Rh1 and Rh2, a coarser mesh of k-points may change the gradient by up to a quarter, or by 0.04 × 10²¹ V/m² where it is small.", "Where the asymmetry is near 1, Vzz's sign and axis say little.", "The remaining notes are on the crystal's structure and ground state.", "The magnetic order is undecided, since the lowest states are too close to rank with confidence."]}, "run_times": {"this_property": ["r²SCAN single point with electric field gradients, 2 runs (24 atoms, spin-polarised): 58 s (270 k-points) and 1.9 min (560 k-points) on 16 vCPUs (AMD EPYC).", "r²SCAN single point (24 atoms, 240 k-points, spin-polarised): 77 s on 16 vCPUs (AMD EPYC).", "Together these used 66 vCPU-minutes."]}}